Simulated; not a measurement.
{"formula": "C11H17N5O5", "space_group": "C2", "property": "effective masses", "method": {"name": "r²SCAN+rVV10 without spin–orbit coupling or phonons, as the bare bands' conductivity masses, averaged over each edge's carriers at 300 K", "program": "The DFT code and BoltzTraP2 26.3.1"}, "notes": ["A carrier's mass is the harmonic mean over directions.", "The distance to the next band is the least at one k-point, among the states within 0.1 eV of the edge.", "A density-of-states mass gives the effective density of states at 300 K, and can lie under the conductivity mass where a band isn't parabolic.", "Values are capped at 50 mₑ. A heavier mass is only rough, and the interpolation's noise can make it far too light.", "Coordinates of k are in the reciprocal axes of the conventional cell.", "The remaining notes are on the crystal's structure and ground state.", "In a crystal of molecules, the gap in r²SCAN+rVV10 was typically 35 to 45% narrower than by G₀W₀ in our tests."], "caution": "The crystal's structure or ground state is in some doubt; see the notes after the results.", "values": {"electron_mass_mₑ": 9.9, "electron_masses_by_direction_mₑ": {"along b": 3.6, "normal to the bc plane": 42, "along c": "over 50"}, "electron_density_of_states_mass_mₑ": 9.5, "effective_density_of_conduction_states_at_300_K_per_cm3": 7.3e+20, "conduction_bottom_at": "near k = (0.38, 0, −0.22)", "distance_to_the_next_conduction_band_eV": 0.12, "hole_mass_mₑ": 8.1, "hole_masses_by_direction_mₑ": {"along b": 4.3, "along a": 7.3, "normal to the ab plane": "over 50"}, "hole_density_of_states_mass_mₑ": 6.9, "effective_density_of_valence_states_at_300_K_per_cm3": 4.6e+20, "valence_top_at": "Γ", "distance_to_the_next_valence_band_eV": 0.14}, "structure": {"cell": {"a": 17.122, "b": 7.215, "c": 10.317, "beta": 93.63}, "sites": [["C", "4c", 0.0497, 0.0169, 0.3412], ["C", "4c", 0.0736, 0.9327, 0.7517], ["C", "4c", 0.1117, 0.8369, 0.8712], ["C", "4c", 0.114, 0.5285, 0.4243], ["C", "4c", 0.1211, 0.1124, 0.7515], ["C", "4c", 0.1227, 0, 0.9653], ["C", "4c", 0.1598, 0.5358, 0.6406], ["C", "4c", 0.1867, -0.0251, 0.0709], ["C", "4c", 0.1932, 0.5492, 0.3922], ["C", "4c", 0.2345, 0.5658, 0.2806], ["C", "4c", 0.249, 0.0675, 0.5035], ["H", "4c", -0.0016, 0.5139, 0.374], ["H", "4c", 0.0267, 0.1376, 0.3906], ["H", "4c", 0.052, 0.8989, 0.4081], ["H", "4c", 0.0594, 0.5149, 0.2416], ["H", "4c", 0.0769, 0.3657, 0.9931], ["H", "4c", 0.0674, 0.033, 0.0082], ["H", "4c", 0.0777, 0.8536, 0.6618], ["H", "4c", 0.087, 0.2258, 0.7062], ["H", "4c", 0.0853, 0.6371, -0.0102], ["H", "4c", 0.1084, 0.0492, 0.314], ["H", "4c", 0.1315, 0.3135, 0.1099], ["H", "4c", 0.1437, 0.5274, 0.741], ["H", "4c", 0.1703, 0.7892, 0.8481], ["H", "4c", 0.1686, 0.8633, 0.1349], ["H", "4c", 0.2172, 0.5603, 0.1785], ["H", "4c", 0.2178, 0.1117, 0.2336], ["H", "4c", 0.2412, 0.9318, 0.0287], ["O", "4c", -0.0045, 0.9725, 0.7749], ["O", "4c", 0.0647, 0.6904, 0.9083], ["O", "4c", 0.0929, 0.4082, 0.0795], ["O", "4c", 0.1438, 0.1528, 0.8816], ["O", "4c", 0.1982, 0.1421, 0.1423], ["N", "4c", 0.0532, 0.5194, 0.3386], ["N", "4c", 0.0999, 0.5218, 0.5516], ["N", "4c", 0.1779, 0.0944, 0.5462], ["N", "4c", 0.1906, 0.0926, 0.6766], ["N", "4c", 0.2349, 0.5599, 0.6237]], "relaxed_in": "r²SCAN+rVV10", "starting_structure": "a measured one from the Crystallography Open Database"}, "ground_state": {"method": "r²SCAN+rVV10", "program": "dft", "energy_above_hull_meV_per_atom": 239, "magnetic_order": "none"}, "notes_on_the_results": {"notes": ["The conduction band comes within 0.02 eV of its bottom at Γ too.", "Electrons, whose edge lies at a point near k = (0.38, 0, −0.22): 3.59 mₑ along b, 42.0 normal to the bc plane and 450 along c, with a harmonic mean of 9.85. Their band comes within 0.02 eV of that edge at Γ, where the gap counts as direct. Their density-of-states mass, with all bands and valleys, is 9.48 mₑ. At the edge's own wavevector, the next band lies 0.40 eV higher. Among the states within 0.1 eV of the edge, that vertical distance falls to about 0.12 eV.", "Holes, whose edge lies at Γ: 4.27 mₑ along b, 7.30 along a and 1000 normal to the ab plane, with a harmonic mean of 8.07. Their density-of-states mass, with all bands and valleys, is 6.91 mₑ. At the edge's own wavevector, the next band lies 0.36 eV lower. Among the states within 0.1 eV of the edge, that vertical distance falls to about 0.14 eV.", "The remaining notes are on the crystal's structure and ground state.", "The crystal's relaxation moved far from the starting structure.", "Its volume ends 7% smaller than in the measured structure from which it began. The calculation leaves out thermal and zero-point expansion."], "on_the_method": {"known_error": "We have no test on crystals of molecules or on bands as narrow as its electrons' and holes', whose masses depend strongly on the functional, and whose real carriers often hop as small polarons."}}, "run_times": {"this_property": ["r²SCAN+rVV10 single point with band energies, 5 runs (76 atoms, 24 k-points): from 9 s (bands at 1 k-point) to 1.7 min (bands at 320 k-points) on 16 vCPUs, summing to 5.4 min.", "BoltzTraP2, band interpolation and Boltzmann transport (76 atoms, 4 bands, 177 irreducible k-points): 2 s on 4 vCPUs (AMD EPYC).", "Together these used 86 vCPU-minutes."]}}